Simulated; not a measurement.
{"formula": "BaTe2", "space_group": "I4/mcm", "property": "barrier to an ion's migration", "of": {"ion": "Ba", "charge": 2, "mechanism": "interstitial", "path": "the easiest"}, "method": {"name": "r²SCAN+rVV10 in a supercell, on paths from nudged elastic bands in the learned potential PET-MAD", "program": "The DFT code, with UPET 0.3.1 and ASE 3.30 for the paths", "known_error": "For insulators' own interstitials we have compared only four barriers with measurements, and plain r²SCAN was 0.2 to 0.4 eV too low for F in three fluorites, and 0.06 for Ag in AgBr."}, "notes": ["The barrier is the least energy, above the lowest form of one isolated interstitial, at which the hops that were found join into an endless path. The energy to make the interstitial, its binding to other defects, and zero-point motion are left out.", "The supercell has 48 atoms and repeats every 13.5 Å, with the crystal's lattice held. The interstitial is made by adding Ba²⁺, against a uniform background charge, so no polaron goes with it.", "The potential's own figures, the hops' lengths and the size corrections come from structures that the learned potential PET-MAD relaxed and DFT didn't. The potential was trained on r²SCAN, and has no notion of charge.", "Each energy has its own size correction, for the strain between the defect and its periodic copies, which the potential finds in a cell of 288 atoms.", "The search follows a limited number of forms and hops, and can miss a lower path.", "Fixed settings of the search for hops, unless a run says otherwise: BFGS relaxes the defect's forms to 0.015 eV/Å or for 150 steps, whichever comes first. Each hop is first relaxed halfway along, in up to 5 of the roomiest ways past the atoms in between. Only hops that may bear on a barrier, and a few more, get a band, by one of those ways. Another way gets one only if its middle lies below that band's top, so a lower way can be missed. A band starts with 5 to 9 images between its ends, and has springs of 1 eV/Å² and the improved tangent. FIRE moves it to 0.3 eV/Å or for 25 steps, and then, with its top image climbing and looser limits for the others, to 0.04 eV/Å or for 80 steps. A band that passes a resting place is split there. A top image that hasn't settled is then moved on its own, by BFGS. A hop is given up if its ends relax to other places, if over 0.12 eV/Å is left on its top image, or if an atom jumps over 2.2 Å between images. In a larger cell BFGS relaxes each form and saddle to 0.01 eV/Å or for 110 steps, with a saddle kept from moving along its unstable mode, or along its band if none is found. It counts as lost there if its fastest atom's distance to one of its 4 nearest neighbours changes by over 0.3 Å. Any band still running 120 minutes into the search is stopped, and so is any relaxation at 180 minutes.", "Fixed settings of the denser bands in PET-MAD: up to 12 hops that still have no saddle, and may decide the easiest path or the barrier that was asked for, get such bands from two starts, and keep the lower. Those have 7 to 35 images between their ends, whatever number the run has set, and springs of 5 eV/Å². FIRE moves them whole for up to 250 steps, and only then do their top images climb, by BFGS. They are given up 220 minutes into the search, and in this potential the search's other two limits on time are 180 minutes longer than usual.", "Fixed settings of DFT's correction of a hop: it takes up to 10 quasi-Newton steps, which start from the potential's force constants and move no atom over 0.2 Å. They end once the next is predicted to change the energy by under 0.02 eV, or 0.06 after the last that is allowed, and that change is added. A saddle whose first forces reach 0.15 eV/Å (rms) is also tested by a step off it, if any step is left.", "The values leave out spin–orbit coupling.", "The remaining notes are on the crystal's structure and ground state.", "Without spin–orbit coupling, a narrow gap in r²SCAN+rVV10 of a compound of Sb, Te, Hg or Tl can be too wide as well as too narrow."], "caution": "Some of these results are doubtful; see the notes after them.", "values": {"barrier_eV": 0.15, "path_crosses_the_crystal": "in the ab plane", "hops_calculated_in_DFT": [{"between": "form A and form B", "atoms_move_by_Å": [1.75, 1.61], "saddle_above_the_lowest_form_eV": 0.15}], "energy_above_the_lowest_form_eV": {"form A": 0.0, "form B": 0.15}, "size_correction_in_the_barrier_eV": -0.05, "by_the_learned_potential_alone": {"barrier_eV": 0.14, "energies_along_the_limiting_hop_without_size_correction_eV": [0.01, 0.07, 0.16, 0.2, 0.19, 0.14, 0.09], "limiting_hop_bows_by_Å": 0.2}}, "structure": {"cell": {"a": 7.204, "c": 8.925}, "sites": [["Ba", "4a", 0, 0, 0.25], ["Te", "8h", 0.1368, 0.6368, 0]], "relaxed_in": "r²SCAN+rVV10", "starting_structure": "a calculated one from the Materials Project"}, "ground_state": {"method": "r²SCAN+rVV10", "program": "dft", "energy_above_hull_meV_per_atom": 0, "magnetic_order": "none"}, "notes_on_the_results": {"notes": ["As the potential relaxes it, without DFT, the interstitial can rest in several forms. Form A is at (0.34, 0.16, 0.17), with 7 Te at 3.31 to 3.69 Å and 2 Ba at 3.56 Å (1 atom of Te has moved 2.0 Å). Form B, which is 0.08 eV higher, is a pair of Ba atoms 3.50 Å apart, in place of one on a site of Ba.", "The limiting hop runs uphill nearly all the way, so the barrier is the interstitial's own energy at its upper end, from which it has next to no barrier against falling back.", "Where the potential has the limiting hop's saddle, the Ba that moves farthest has 5 Te at 3.24 to 3.61 Å and 2 Ba at 3.66 to 4.16 Å (of the other atoms the nearest is Te, at 3.81 Å). On the site that it leaves, its nearest Te in the perfect crystal are 8 at 3.58 Å. If its nearest Te at the saddle had stayed where they are in the perfect crystal, they would be 2.67 to 3.82 Å away.", "On the potential's interstitial and saddle, r²SCAN+rVV10 found forces of 0.15 eV/Å (rms). Relaxing them in r²SCAN+rVV10 moved atoms by up to 0.16 Å. That took 1 step for the interstitial and 1 step for the saddle.", "Of 14 candidate hops, the potential has a finished band for 6. The search dropped 6 of the 14 beforehand, for lying over about 5 eV halfway or for sliding to another resting place. With no correction for the cell's size, it has the limiting hop's top at 0.20 eV. The lowest hops that this calculation left to the potential are one from form B to form B, in which the interstitial only turns in place, 2 atoms moving by 2.48 and 2.48 Å, with its top at 0.47 eV; one from form A to form B, in which 2 atoms move together, by 2.53 and 1.75 Å, at 0.47 eV; one from form A to form A, in which 2 atoms move together, by 2.81 and 2.80 Å, at 0.47 eV. Those with no finished band include one from form A to form A, of 2.33 Å along ⟨111⟩, whose roughly relaxed middle lies at 0.64 eV.", "Joining hops into one network in all three directions takes 1.01 eV, by a calculation that rests partly on structures which only the potential PET-OMat relaxed.", "To the potential this lattice is squeezed, with a mean pressure of 0.7 GPa, which can shift its own values.", "In the supercell the potential has 0.20 eV for the saddle that limits its own easiest path, and on the same structures, with no atom moved, a second potential, PET-OMat, has 0.20 eV.", "The remaining notes are on the crystal's structure and ground state.", "Learned potentials relaxed some other structures of this formula and put them higher, and DFT didn't calculate them, so one may still be lower."]}, "run_times": {"this_property": ["The learned potential PET-MAD, relaxations and nudged elastic bands for an interstitial's hops, then single points of the smaller cell in PET-OMat (49 atoms, at least 6 paths, minima and saddles relaxed again with 289 atoms): 11 min on 16 vCPUs (AMD EPYC).", "The learned potential PET-MAD, finite-difference Hessian to precondition DFT's steps, 3 runs (49 atoms): 38 to 40 s each on 4 vCPUs (AMD EPYC), summing to 1.9 min.", "r²SCAN+rVV10 single point, 7 runs (49 atoms, 4 k-points, charged cell): 13 to 19 s each on 16 vCPUs (AMD EPYC), summing to 1.9 min.", "Together these used 3.5 vCPU-hours."]}}